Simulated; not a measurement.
{"material": "amorphous Si₀.₈Pr₀.₂O₁.₉ on GaN", "family": "amorphous insulators on GaN and silicon carbide", "design": {"channel": "GaN", "host": "Si", "guest": "Pr", "share": 0.2, "nitrogen": 0}, "what": "one periodic stack of amorphous Si₀.₈Pr₀.₂O₁.₉ and GaN(0001), with two interfaces", "formula": "Ga120Pr8H18N120O85Si32", "method": "Quenched from the melt with the learned potential PET-MAD, and partly relaxed in r²SCAN (our DFT code) with the channel's inner planes held. The barriers use this stack's line-up, HSE06 edges for the channel, and dielectric-dependent PBE0 edges for the vibrating glass. The channel is two mirrored halves, whose backs are capped with hydrogen and face each other across a gap.", "check_against_measurements": {"summary": "Barriers for holes were compared with 18 photoemission values from three groups, mostly of simple oxides on GaN. A change of insulator within one group's values was 0.63 eV off, against 1.03 eV for predicting no change, but among the metal oxides alone it was hardly better than predicting no change. Barriers for electrons failed the same check (1.6 eV off, no better than no change), and oxynitrides, the interface's own dipole and the other properties are unchecked.", "properties": {"barrier for holes": {"bar": "missed, with an error in a change of 0.63 eV, where 0.5 was allowed and predicting no change gives 1.03", "least_change_taken_as_resolved": "0.65 eV"}}, "failed": {"barrier for electrons": "an error in a change of 1.63 eV, against a bar of 0.50 and 1.60 for predicting no change"}}, "known_limit": "Against 12 measured cases on GaN and SiC, ten of this method's conduction edges were within about 0.8 eV, as often high as low. MgO's was about 3 eV too low, and that of an oxide of Al and Ti 1.5 eV too high. So a change in the barrier for electrons between insulators was no better than predicting none. Where our DFT code holds a lanthanide's 4f shell in the core, it uses pslibrary's PAW files with an added f projector. That projector was set by agreement with VASP, so a repeat in VASP isn't wholly independent.", "caveats": ["The learned potential treated Pr as La. DFT has Pr with its 4f shell in the core, so the edges leave out any 4f levels.", "By our own rule, a cell is partly crystallised if its cations' strongest Bragg peak is over half a perfect crystal's. Glassy ones have 0.15 to 0.4 of it, and some lie between.", "The hybrid's gaps of these glasses can miss those of real films by about 2 eV either way. Silica's is 9.9 eV against a measured 8.9 (Afanas'ev and Stesmans, 2000), and MgO's barriers on GaN are 2.3 eV for holes and 0.1 for electrons, against a measured 1.2 and 2.8 (Supardan and colleagues, 2019)."], "against_photoemission": "This very pair wasn't compared. In the check's SiO₂ on GaN, the barrier for holes is within 0.1 eV of the median of 2 series of measurements (whose values span 1.2 eV). This design may miss by another amount.", "quench_ps": 13.8, "partly_crystallised": false, "strongest_bragg_peak_of_the_cations": 0.241, "barriers_ev": {"electrons": 3.098, "holes": 1.82}, "r2scan_gap_at_one_k_point_ev": 2.422, "largest_force_left_ev_angstrom": 0.051, "structure_from_learned_potential": {"lattice_angstrom": [[9.567, 5.524, 0.0], [-9.567, 5.524, 0.0], [0.0, 0.0, 46.61]], "sites_fractional": [["Ga", 0.9987, 0.4999, 0.6012], ["Ga", 0.1661, 0.8362, 0.6053], ["Ga", 0.9902, 0.9891, 0.6024], ["Ga", 0.1696, 0.3371, 0.6052], ["Ga", 0.3347, 0.6662, 0.6005], ["Ga", 0.3346, 0.166, 0.601], ["Ga", 0.4991, 0.4974, 0.6033], ["Ga", 0.6666, 0.831, 0.5985], ["Ga", 0.5024, 0.9996, 0.6024], ["Ga", 0.6646, 0.3276, 0.5986], ["Ga", 0.8322, 0.6605, 0.6011], ["Ga", 0.835, 0.1672, 0.5998], ["N", 0.1672, 0.6694, 0.5897], ["N", 0.3335, 0.9967, 0.589], ["N", 0.1606, 0.1633, 0.5909], ["N", 0.3337, 0.499, 0.5883], ["N", 0.5002, 0.8319, 0.5871], ["N", 0.4994, 0.3337, 0.5874], ["N", 0.6658, 0.6629, 0.5884], ["N", 0.8319, 0.9983, 0.587], ["N", 0.6668, 0.1599, 0.5863], ["N", 0.8328, 0.4946, 0.5865], ["N", 0.0001, 0.8283, 0.5883], ["N", 0.0054, 0.3367, 0.5887], ["Ga", 0.1667, 0.6679, 0.5469], ["Ga", 0.3331, 0.9987, 0.5468], ["Ga", 0.1653, 0.1667, 0.5474], ["Ga", 0.3333, 0.4994, 0.5466], ["Ga", 0.4998, 0.8336, 0.5457], ["Ga", 0.4997, 0.3338, 0.5459], ["Ga", 0.6662, 0.6651, 0.5462], ["Ga", 0.8337, 0.0, 0.5455], ["Ga", 0.6664, 0.1649, 0.5453], ["Ga", 0.8336, 0.4994, 0.5454], ["Ga", 0.0008, 0.8327, 0.5466], ["Ga", 0.0018, 0.3345, 0.5466], ["N", 0.0, 0.5, 0.5325], ["N", 0.1667, 0.8333, 0.5325], ["N", 0.0, 0.0, 0.5325], ["N", 0.1667, 0.3333, 0.5325], ["N", 0.3333, 0.6667, 0.5325], ["N", 0.3333, 0.1667, 0.5325], ["N", 0.5, 0.5, 0.5325], ["N", 0.6667, 0.8333, 0.5325], ["N", 0.5, 0.0, 0.5325], ["N", 0.6667, 0.3333, 0.5325], ["N", 0.8333, 0.6667, 0.5325], ["N", 0.8333, 0.1667, 0.5325], ["Ga", 0.0, 0.5, 0.4905], ["Ga", 0.1667, 0.8333, 0.4905], ["Ga", 0.0, 0.0, 0.4905], ["Ga", 0.1667, 0.3333, 0.4905], ["Ga", 0.3333, 0.6667, 0.4905], ["Ga", 0.3333, 0.1667, 0.4905], ["Ga", 0.5, 0.5, 0.4905], ["Ga", 0.6667, 0.8333, 0.4905], ["Ga", 0.5, 0.0, 0.4905], ["Ga", 0.6667, 0.3333, 0.4905], ["Ga", 0.8333, 0.6667, 0.4905], ["Ga", 0.8333, 0.1667, 0.4905], ["N", 0.1667, 0.6667, 0.4768], ["N", 0.3333, 1.0, 0.4768], ["N", 0.1667, 0.1667, 0.4768], ["N", 0.3333, 0.5, 0.4768], ["N", 0.5, 0.8333, 0.4768], ["N", 0.5, 0.3333, 0.4768], ["N", 0.6667, 0.6667, 0.4768], ["N", 0.8333, 1.0, 0.4768], ["N", 0.6667, 0.1667, 0.4768], ["N", 0.8333, 0.5, 0.4768], ["N", 0.0, 0.8333, 0.4768], ["N", 1.0, 0.3333, 0.4768], ["Ga", 0.1667, 0.6667, 0.4348], ["Ga", 0.3333, 1.0, 0.4348], ["Ga", 0.1667, 0.1667, 0.4348], ["Ga", 0.3333, 0.5, 0.4348], ["Ga", 0.5, 0.8333, 0.4348], ["Ga", 0.5, 0.3333, 0.4348], ["Ga", 0.6667, 0.6667, 0.4348], ["Ga", 0.8333, 1.0, 0.4348], ["Ga", 0.6667, 0.1667, 0.4348], ["Ga", 0.8333, 0.5, 0.4348], ["Ga", 0.0, 0.8333, 0.4348], ["Ga", 1.0, 0.3333, 0.4348], ["N", 0.0, 0.5, 0.4211], ["N", 0.1667, 0.8333, 0.4211], ["N", 0.0, 0.0, 0.4211], ["N", 0.1667, 0.3333, 0.4211], ["N", 0.3333, 0.6667, 0.4211], ["N", 0.3333, 0.1667, 0.4211], ["N", 0.5, 0.5, 0.4211], ["N", 0.6667, 0.8333, 0.4211], ["N", 0.5, 0.0, 0.4211], ["N", 0.6667, 0.3333, 0.4211], ["N", 0.8333, 0.6667, 0.4211], ["N", 0.8333, 0.1667, 0.4211], ["Ga", 0.0, 0.5, 0.3791], ["Ga", 0.1667, 0.8333, 0.3791], ["Ga", 0.0, 0.0, 0.3791], ["Ga", 0.1667, 0.3333, 0.3791], ["Ga", 0.3333, 0.6667, 0.3791], ["Ga", 0.3333, 0.1667, 0.3791], ["Ga", 0.5, 0.5, 0.3791], ["Ga", 0.6667, 0.8333, 0.3791], ["Ga", 0.5, 0.0, 0.3791], ["Ga", 0.6667, 0.3333, 0.3791], ["Ga", 0.8333, 0.6667, 0.3791], ["Ga", 0.8333, 0.1667, 0.3791], ["N", 0.1667, 0.6667, 0.3653], ["N", 0.3333, 1.0, 0.3653], ["N", 0.1667, 0.1667, 0.3653], ["N", 0.3333, 0.5, 0.3653], ["N", 0.5, 0.8333, 0.3653], ["N", 0.5, 0.3333, 0.3653], ["N", 0.6667, 0.6667, 0.3653], ["N", 0.8333, 1.0, 0.3653], ["N", 0.6667, 0.1667, 0.3653], ["N", 0.8333, 0.5, 0.3653], ["N", 0.0, 0.8333, 0.3653], ["N", 1.0, 0.3333, 0.3653], ["H", 0.3333, 1.0, 0.3435], ["H", 0.1667, 0.1667, 0.3435], ["H", 0.3333, 0.5, 0.3435], ["H", 0.5, 0.8333, 0.3435], ["H", 0.6667, 0.6667, 0.3435], ["H", 0.6667, 0.1667, 0.3435], ["H", 0.8333, 0.5, 0.3435], ["H", 0.0, 0.8333, 0.3435], ["H", 1.0, 0.3333, 0.3435], ["Ga", 0.9969, 0.4984, 0.0006], ["Ga", 0.1696, 0.835, 0.001], ["Ga", 0.9985, 0.0026, 0.9978], ["Ga", 0.1637, 0.3339, 0.999], ["Ga", 0.3297, 0.6669, 0.0035], ["Ga", 0.3296, 0.1687, 0.0002], ["Ga", 0.4986, 0.4983, 0.0013], ["Ga", 0.6603, 0.8294, 0.0006], ["Ga", 0.4984, 0.0063, 0.0024], ["Ga", 0.6739, 0.3345, 0.0011], ["Ga", 0.8358, 0.6715, 0.0], ["Ga", 0.8259, 0.1535, 0.9976], ["N", 0.1638, 0.6668, 0.015], ["N", 0.3343, 0.0059, 0.015], ["N", 0.1641, 0.1693, 0.013], ["N", 0.3304, 0.4983, 0.015], ["N", 0.4957, 0.8378, 0.014], ["N", 0.502, 0.3318, 0.0127], ["N", 0.6659, 0.6647, 0.0142], ["N", 0.8298, 0.992, 0.0141], ["N", 0.6679, 0.1639, 0.0143], ["N", 0.835, 0.5046, 0.014], ["N", 0.0042, 0.8393, 0.013], ["N", 0.9917, 0.3254, 0.0124], ["Ga", 0.1659, 0.6668, 0.0564], ["Ga", 0.3335, 0.0009, 0.0564], ["Ga", 0.1657, 0.1668, 0.0552], ["Ga", 0.3325, 0.4988, 0.0563], ["Ga", 0.5001, 0.8343, 0.0562], ["Ga", 0.5003, 0.3328, 0.0554], ["Ga", 0.6671, 0.6666, 0.0558], ["Ga", 0.8335, 0.9993, 0.0554], ["Ga", 0.6678, 0.1662, 0.056], ["Ga", 0.8341, 0.5012, 0.0558], ["Ga", 0.0006, 0.8349, 0.0552], ["Ga", 0.9986, 0.3314, 0.0548], ["N", 0.0, 0.5, 0.0695], ["N", 0.1667, 0.8333, 0.0695], ["N", 0.0, 0.0, 0.0695], ["N", 0.1667, 0.3333, 0.0695], ["N", 0.3333, 0.6667, 0.0695], ["N", 0.3333, 0.1667, 0.0695], ["N", 0.5, 0.5, 0.0695], ["N", 0.6667, 0.8333, 0.0695], ["N", 0.5, 0.0, 0.0695], ["N", 0.6667, 0.3333, 0.0695], ["N", 0.8333, 0.6667, 0.0695], ["N", 0.8333, 0.1667, 0.0695], ["Ga", 0.0, 0.5, 0.1114], ["Ga", 0.1667, 0.8333, 0.1114], ["Ga", 0.0, 0.0, 0.1114], ["Ga", 0.1667, 0.3333, 0.1114], ["Ga", 0.3333, 0.6667, 0.1114], ["Ga", 0.3333, 0.1667, 0.1114], ["Ga", 0.5, 0.5, 0.1114], ["Ga", 0.6667, 0.8333, 0.1114], ["Ga", 0.5, 0.0, 0.1114], ["Ga", 0.6667, 0.3333, 0.1114], ["Ga", 0.8333, 0.6667, 0.1114], ["Ga", 0.8333, 0.1667, 0.1114], ["N", 0.1667, 0.6667, 0.1252], ["N", 0.3333, 1.0, 0.1252], ["N", 0.1667, 0.1667, 0.1252], ["N", 0.3333, 0.5, 0.1252], ["N", 0.5, 0.8333, 0.1252], ["N", 0.5, 0.3333, 0.1252], ["N", 0.6667, 0.6667, 0.1252], ["N", 0.8333, 1.0, 0.1252], ["N", 0.6667, 0.1667, 0.1252], ["N", 0.8333, 0.5, 0.1252], ["N", 0.0, 0.8333, 0.1252], ["N", 1.0, 0.3333, 0.1252], ["Ga", 0.1667, 0.6667, 0.1672], ["Ga", 0.3333, 1.0, 0.1672], ["Ga", 0.1667, 0.1667, 0.1672], ["Ga", 0.3333, 0.5, 0.1672], ["Ga", 0.5, 0.8333, 0.1672], ["Ga", 0.5, 0.3333, 0.1672], ["Ga", 0.6667, 0.6667, 0.1672], ["Ga", 0.8333, 1.0, 0.1672], ["Ga", 0.6667, 0.1667, 0.1672], ["Ga", 0.8333, 0.5, 0.1672], ["Ga", 0.0, 0.8333, 0.1672], ["Ga", 1.0, 0.3333, 0.1672], ["N", 0.0, 0.5, 0.1809], ["N", 0.1667, 0.8333, 0.1809], ["N", 0.0, 0.0, 0.1809], ["N", 0.1667, 0.3333, 0.1809], ["N", 0.3333, 0.6667, 0.1809], ["N", 0.3333, 0.1667, 0.1809], ["N", 0.5, 0.5, 0.1809], ["N", 0.6667, 0.8333, 0.1809], ["N", 0.5, 0.0, 0.1809], ["N", 0.6667, 0.3333, 0.1809], ["N", 0.8333, 0.6667, 0.1809], ["N", 0.8333, 0.1667, 0.1809], ["Ga", 0.0, 0.5, 0.2229], ["Ga", 0.1667, 0.8333, 0.2229], ["Ga", 0.0, 0.0, 0.2229], ["Ga", 0.1667, 0.3333, 0.2229], ["Ga", 0.3333, 0.6667, 0.2229], ["Ga", 0.3333, 0.1667, 0.2229], ["Ga", 0.5, 0.5, 0.2229], ["Ga", 0.6667, 0.8333, 0.2229], ["Ga", 0.5, 0.0, 0.2229], ["Ga", 0.6667, 0.3333, 0.2229], ["Ga", 0.8333, 0.6667, 0.2229], ["Ga", 0.8333, 0.1667, 0.2229], ["N", 0.1667, 0.6667, 0.2366], ["N", 0.3333, 1.0, 0.2366], ["N", 0.1667, 0.1667, 0.2366], ["N", 0.3333, 0.5, 0.2366], ["N", 0.5, 0.8333, 0.2366], ["N", 0.5, 0.3333, 0.2366], ["N", 0.6667, 0.6667, 0.2366], ["N", 0.8333, 1.0, 0.2366], ["N", 0.6667, 0.1667, 0.2366], ["N", 0.8333, 0.5, 0.2366], ["N", 0.0, 0.8333, 0.2366], ["N", 1.0, 0.3333, 0.2366], ["H", 0.3333, 1.0, 0.2585], ["H", 0.1667, 0.1667, 0.2585], ["H", 0.3333, 0.5, 0.2585], ["H", 0.5, 0.8333, 0.2585], ["H", 0.6667, 0.6667, 0.2585], ["H", 0.6667, 0.1667, 0.2585], ["H", 0.8333, 0.5, 0.2585], ["H", 0.0, 0.8333, 0.2585], ["H", 1.0, 0.3333, 0.2585], ["O", 0.2075, 0.3885, 0.6444], ["O", 0.9891, 0.2555, 0.6883], ["O", 0.3187, 0.7056, 0.8024], ["O", 0.9564, 0.3702, 0.7759], ["O", 0.8505, 0.9062, 0.8501], ["Si", 0.8741, 0.5406, 0.6583], ["O", 0.818, 0.992, 0.6808], ["O", 0.6459, 0.8201, 0.641], ["O", 0.3212, 0.6327, 0.9626], ["O", 0.8715, 0.0995, 0.9094], ["O", 0.9507, 0.6459, 0.6852], ["Pr", 0.8233, 0.5825, 0.7765], ["O", 0.7959, 0.5944, 0.638], ["O", 0.3005, 0.6556, 0.8667], ["Si", 0.2717, 0.76, 0.773], ["O", 0.8999, 0.0027, 0.7641], ["Si", 0.502, 0.8244, 0.6537], ["Si", 0.7861, 0.8195, 0.8212], ["Si", 0.6221, 0.2243, 0.9401], ["O", 0.1665, 0.3623, 0.9588], ["Si", 0.3688, 0.1812, 0.6723], ["O", 0.7325, 0.1118, 0.7814], ["O", 0.3808, 0.1443, 0.8012], ["O", 0.4557, 0.6196, 0.917], ["O", 0.2302, 0.7911, 0.6941], ["O", 0.0312, 0.4761, 0.871], ["O", 0.8469, 0.3983, 0.8294], ["O", 0.3829, 0.5071, 0.8174], ["Si", 0.4556, 0.2488, 0.8282], ["Si", 0.793, 0.8639, 0.6603], ["O", 0.7077, 0.1472, 0.6803], ["O", 0.7843, 0.4075, 0.679], ["Si", 0.145, 0.9615, 0.899], ["Si", 0.734, 0.0922, 0.8937], ["O", 0.4709, 0.4977, 0.9621], ["O", 0.4922, 0.0787, 0.9563], ["Si", 0.1869, 0.5096, 0.8819], ["O", 0.7059, 0.8834, 0.802], ["O", 0.3315, 0.2962, 0.683], ["Pr", 0.097, 0.1493, 0.8504], ["O", 0.9126, 0.904, 0.6374], ["O", 0.6478, 0.2682, 0.6351], ["O", 0.4818, 0.4852, 0.6424], ["Si", 0.8625, 0.0181, 0.94], ["Si", 0.1633, 0.504, 0.9496], ["O", 0.5932, 0.778, 0.9641], ["O", 0.6452, 0.895, 0.7457], ["O", 0.2952, 0.9968, 0.9144], ["O", 0.1462, 0.8423, 0.6449], ["O", 0.1527, 0.9223, 0.866], ["Si", 0.8641, 0.7493, 0.93], ["Si", 0.1608, 0.8757, 0.679], ["Pr", 0.3245, 0.3289, 0.9158], ["Si", 0.6636, 0.2587, 0.6681], ["O", 0.5706, 0.3262, 0.9241], ["Si", 0.7969, 0.2586, 0.7642], ["O", 0.3027, 0.144, 0.9604], ["O", 0.0864, 0.2219, 0.7416], ["O", 0.7785, 0.0685, 0.9614], ["Pr", 0.2724, 0.8314, 0.8457], ["O", 0.1647, 0.0498, 0.7639], ["O", 0.7616, 0.7411, 0.6837], ["Pr", 0.1776, 0.5734, 0.6782], ["O", 0.8551, 0.694, 0.9616], ["O", 0.2347, 0.4896, 0.7718], ["Pr", 0.5472, 0.6825, 0.7281], ["O", 0.1074, 0.6361, 0.765], ["O", 0.1764, 0.5257, 0.9161], ["O", 0.7969, 0.854, 0.9259], ["Pr", 0.4676, 0.9797, 0.714], ["Si", 0.7311, 0.2982, 0.8536], ["Si", 0.0128, 0.5008, 0.8376], ["O", 0.3351, 0.2239, 0.8499], ["O", 0.0401, 0.5195, 0.9627], ["Si", 0.6505, 0.4519, 0.8992], ["O", 0.2321, 0.8658, 0.9639], ["Si", 0.0944, 0.4839, 0.7598], ["O", 0.8753, 0.7709, 0.8024], ["O", 0.5243, 0.4622, 0.8854], ["O", 0.0331, 0.8838, 0.6964], ["Si", 0.9956, 0.2687, 0.7228], ["O", 0.3463, 0.1601, 0.639], ["O", 0.7179, 0.3437, 0.763], ["O", 0.3606, 0.6915, 0.6406], ["O", 0.5097, 0.9646, 0.6414], ["O", 0.8777, 0.173, 0.6376], ["O", 0.2056, 0.374, 0.8778], ["O", 0.9919, 0.517, 0.6417], ["O", 0.2834, 0.0327, 0.688], ["Si", 0.5398, 0.5442, 0.8085], ["O", 0.7599, 0.6139, 0.9096], ["Si", 0.8486, 0.1438, 0.6706], ["O", 0.5547, 0.4086, 0.8158], ["Si", 0.3049, 0.0485, 0.7738], ["O", 0.0183, 0.8298, 0.9159], ["O", 0.0639, 0.6583, 0.8289], ["Si", 0.0636, 0.1158, 0.7695], ["O", 0.5219, 0.2174, 0.6853], ["O", 0.8205, 0.6807, 0.7324], ["O", 0.3665, 0.7761, 0.7461], ["O", 0.5115, 0.8159, 0.6878], ["O", 0.08, 0.4438, 0.7259], ["Pr", 0.6183, 0.7353, 0.882], ["Si", 0.3209, 0.0141, 0.9487], ["O", 0.0904, 0.1788, 0.8011], ["Si", 0.4718, 0.6383, 0.9506], ["O", 0.6416, 0.6673, 0.8315], ["Si", 0.7455, 0.9737, 0.7729], ["O", 0.1198, 0.4543, 0.8224], ["O", 0.7346, 0.4034, 0.8783], ["O", 0.1412, 0.1058, 0.8999], ["O", 0.3603, 0.5339, 0.6895], ["O", 0.4063, 0.0748, 0.7477], ["O", 0.2591, 0.8887, 0.7866], ["O", 0.993, 0.0321, 0.9587], ["O", 0.6762, 0.1681, 0.9149], ["O", 0.7268, 0.3189, 0.9646], ["Si", 0.3495, 0.4281, 0.6636], ["O", 0.6156, 0.9374, 0.8855], ["Si", 0.266, 0.537, 0.8056], ["Si", 0.8898, 0.737, 0.7018], ["O", 0.7831, 0.1931, 0.8652], ["O", 0.573, 0.2104, 0.8407], ["O", 0.8363, 0.2128, 0.7331], ["O", 0.586, 0.5875, 0.7756]]}, "structure_after_r2scan": {"lattice_angstrom": [[9.567, 5.524, 0.0], [-9.567, 5.524, 0.0], [0.0, 0.0, 46.61]], "sites_fractional": [["Ga", 0.999, 0.4995, 0.6011], ["Ga", 0.1681, 0.8359, 0.6048], ["Ga", 0.9922, 0.9901, 0.603], ["Ga", 0.1702, 0.338, 0.605], ["Ga", 0.3371, 0.6665, 0.6008], ["Ga", 0.3366, 0.1657, 0.6006], ["Ga", 0.4998, 0.497, 0.6036], ["Ga", 0.6691, 0.8309, 0.5994], ["Ga", 0.5033, 0.9981, 0.6029], ["Ga", 0.6658, 0.3284, 0.5992], ["Ga", 0.8337, 0.6608, 0.6012], ["Ga", 0.8357, 0.1674, 0.6005], ["N", 0.169, 0.6687, 0.5897], ["N", 0.3353, 0.9961, 0.5887], ["N", 0.163, 0.164, 0.5913], ["N", 0.3351, 0.4992, 0.5882], ["N", 0.503, 0.832, 0.5874], ["N", 0.5017, 0.3347, 0.5874], ["N", 0.667, 0.663, 0.5887], ["N", 0.8333, 0.9984, 0.5874], ["N", 0.6668, 0.1603, 0.587], ["N", 0.8338, 0.4954, 0.5866], ["N", 0.0015, 0.8294, 0.5884], ["N", 0.0055, 0.3363, 0.5886], ["Ga", 0.167, 0.6678, 0.547], ["Ga", 0.3335, 0.9985, 0.5468], ["Ga", 0.1655, 0.1667, 0.5475], ["Ga", 0.3336, 0.4995, 0.5466], ["Ga", 0.5003, 0.8337, 0.5459], ["Ga", 0.5004, 0.3344, 0.546], ["Ga", 0.6662, 0.6652, 0.5465], ["Ga", 0.8336, 1.0, 0.5459], ["Ga", 0.6663, 0.165, 0.5458], ["Ga", 0.8337, 0.4995, 0.5456], ["Ga", 0.0008, 0.8329, 0.5467], ["Ga", 0.0017, 0.3344, 0.5466], ["N", 0.0, 0.5, 0.5325], ["N", 0.1667, 0.8333, 0.5325], ["N", 0.0, 0.0, 0.5325], ["N", 0.1667, 0.3333, 0.5325], ["N", 0.3333, 0.6667, 0.5325], ["N", 0.3333, 0.1667, 0.5325], ["N", 0.5, 0.5, 0.5325], ["N", 0.6667, 0.8333, 0.5325], ["N", 0.5, 0.0, 0.5325], ["N", 0.6667, 0.3333, 0.5325], ["N", 0.8333, 0.6667, 0.5325], ["N", 0.8333, 0.1667, 0.5325], ["Ga", 0.0, 0.5, 0.4905], ["Ga", 0.1667, 0.8333, 0.4905], ["Ga", 0.0, 0.0, 0.4905], ["Ga", 0.1667, 0.3333, 0.4905], ["Ga", 0.3333, 0.6667, 0.4905], ["Ga", 0.3333, 0.1667, 0.4905], ["Ga", 0.5, 0.5, 0.4905], ["Ga", 0.6667, 0.8333, 0.4905], ["Ga", 0.5, 0.0, 0.4905], ["Ga", 0.6667, 0.3333, 0.4905], ["Ga", 0.8333, 0.6667, 0.4905], ["Ga", 0.8333, 0.1667, 0.4905], ["N", 0.1667, 0.6667, 0.4768], ["N", 0.3333, 1.0, 0.4768], ["N", 0.1667, 0.1667, 0.4768], ["N", 0.3333, 0.5, 0.4768], ["N", 0.5, 0.8333, 0.4768], ["N", 0.5, 0.3333, 0.4768], ["N", 0.6667, 0.6667, 0.4768], ["N", 0.8333, 1.0, 0.4768], ["N", 0.6667, 0.1667, 0.4768], ["N", 0.8333, 0.5, 0.4768], ["N", 0.0, 0.8333, 0.4768], ["N", 1.0, 0.3333, 0.4768], ["Ga", 0.1667, 0.6667, 0.4348], ["Ga", 0.3333, 1.0, 0.4348], ["Ga", 0.1667, 0.1667, 0.4348], ["Ga", 0.3333, 0.5, 0.4348], ["Ga", 0.5, 0.8333, 0.4348], ["Ga", 0.5, 0.3333, 0.4348], ["Ga", 0.6667, 0.6667, 0.4348], ["Ga", 0.8333, 1.0, 0.4348], ["Ga", 0.6667, 0.1667, 0.4348], ["Ga", 0.8333, 0.5, 0.4348], ["Ga", 0.0, 0.8333, 0.4348], ["Ga", 1.0, 0.3333, 0.4348], ["N", 0.0, 0.5, 0.4211], ["N", 0.1667, 0.8333, 0.4211], ["N", 0.0, 0.0, 0.4211], ["N", 0.1667, 0.3333, 0.4211], ["N", 0.3333, 0.6667, 0.4211], ["N", 0.3333, 0.1667, 0.4211], ["N", 0.5, 0.5, 0.4211], ["N", 0.6667, 0.8333, 0.4211], ["N", 0.5, 0.0, 0.4211], ["N", 0.6667, 0.3333, 0.4211], ["N", 0.8333, 0.6667, 0.4211], ["N", 0.8333, 0.1667, 0.4211], ["Ga", 0.0, 0.5, 0.3791], ["Ga", 0.1667, 0.8333, 0.3791], ["Ga", 0.0, 0.0, 0.3791], ["Ga", 0.1667, 0.3333, 0.3791], ["Ga", 0.3333, 0.6667, 0.3791], ["Ga", 0.3333, 0.1667, 0.3791], ["Ga", 0.5, 0.5, 0.3791], ["Ga", 0.6667, 0.8333, 0.3791], ["Ga", 0.5, 0.0, 0.3791], ["Ga", 0.6667, 0.3333, 0.3791], ["Ga", 0.8333, 0.6667, 0.3791], ["Ga", 0.8333, 0.1667, 0.3791], ["N", 0.1667, 0.6667, 0.3653], ["N", 0.3333, 1.0, 0.3653], ["N", 0.1667, 0.1667, 0.3653], ["N", 0.3333, 0.5, 0.3653], ["N", 0.5, 0.8333, 0.3653], ["N", 0.5, 0.3333, 0.3653], ["N", 0.6667, 0.6667, 0.3653], ["N", 0.8333, 1.0, 0.3653], ["N", 0.6667, 0.1667, 0.3653], ["N", 0.8333, 0.5, 0.3653], ["N", 0.0, 0.8333, 0.3653], ["N", 1.0, 0.3333, 0.3653], ["H", 0.3333, 1.0, 0.3435], ["H", 0.1667, 0.1667, 0.3435], ["H", 0.3333, 0.5, 0.3435], ["H", 0.5, 0.8333, 0.3435], ["H", 0.6667, 0.6667, 0.3435], ["H", 0.6667, 0.1667, 0.3435], ["H", 0.8333, 0.5, 0.3435], ["H", 0.0, 0.8333, 0.3435], ["H", 1.0, 0.3333, 0.3435], ["Ga", 0.9967, 0.5005, 0.0007], ["Ga", 0.1698, 0.8376, 0.0005], ["Ga", 0.9978, 0.0049, 0.9977], ["Ga", 0.1635, 0.3368, 0.9979], ["Ga", 0.3294, 0.6688, 0.0031], ["Ga", 0.3289, 0.1709, 0.9998], ["Ga", 0.4978, 0.5004, 0.0006], ["Ga", 0.6602, 0.8313, 0.0002], ["Ga", 0.4983, 0.008, 0.0022], ["Ga", 0.6728, 0.3367, 0.001], ["Ga", 0.8356, 0.6736, 0.9995], ["Ga", 0.8254, 0.1551, 0.9976], ["N", 0.1644, 0.6697, 0.0149], ["N", 0.3345, 0.0083, 0.0149], ["N", 0.1637, 0.1721, 0.0127], ["N", 0.3298, 0.5003, 0.0146], ["N", 0.4955, 0.8391, 0.0139], ["N", 0.5011, 0.3342, 0.0126], ["N", 0.6655, 0.6662, 0.0139], ["N", 0.8291, 0.9936, 0.0141], ["N", 0.6677, 0.1662, 0.0141], ["N", 0.8348, 0.5068, 0.0139], ["N", 0.0041, 0.8413, 0.0128], ["N", 0.9921, 0.3273, 0.0122], ["Ga", 0.1661, 0.6673, 0.0562], ["Ga", 0.3334, 0.0012, 0.0562], ["Ga", 0.1656, 0.1674, 0.055], ["Ga", 0.3323, 0.4988, 0.0559], ["Ga", 0.5, 0.8344, 0.0561], ["Ga", 0.5, 0.3332, 0.0552], ["Ga", 0.667, 0.6666, 0.0555], ["Ga", 0.8333, 0.9993, 0.0554], ["Ga", 0.6678, 0.1664, 0.0559], ["Ga", 0.834, 0.5017, 0.0557], ["Ga", 0.0006, 0.8351, 0.0549], ["Ga", 0.9988, 0.3316, 0.0547], ["N", 0.0, 0.5, 0.0695], ["N", 0.1667, 0.8333, 0.0695], ["N", 0.0, 0.0, 0.0695], ["N", 0.1667, 0.3333, 0.0695], ["N", 0.3333, 0.6667, 0.0695], ["N", 0.3333, 0.1667, 0.0695], ["N", 0.5, 0.5, 0.0695], ["N", 0.6667, 0.8333, 0.0695], ["N", 0.5, 0.0, 0.0695], ["N", 0.6667, 0.3333, 0.0695], ["N", 0.8333, 0.6667, 0.0695], ["N", 0.8333, 0.1667, 0.0695], ["Ga", 0.0, 0.5, 0.1114], ["Ga", 0.1667, 0.8333, 0.1114], ["Ga", 0.0, 0.0, 0.1114], ["Ga", 0.1667, 0.3333, 0.1114], ["Ga", 0.3333, 0.6667, 0.1114], ["Ga", 0.3333, 0.1667, 0.1114], ["Ga", 0.5, 0.5, 0.1114], ["Ga", 0.6667, 0.8333, 0.1114], ["Ga", 0.5, 0.0, 0.1114], ["Ga", 0.6667, 0.3333, 0.1114], ["Ga", 0.8333, 0.6667, 0.1114], ["Ga", 0.8333, 0.1667, 0.1114], ["N", 0.1667, 0.6667, 0.1252], ["N", 0.3333, 1.0, 0.1252], ["N", 0.1667, 0.1667, 0.1252], ["N", 0.3333, 0.5, 0.1252], ["N", 0.5, 0.8333, 0.1252], ["N", 0.5, 0.3333, 0.1252], ["N", 0.6667, 0.6667, 0.1252], ["N", 0.8333, 1.0, 0.1252], ["N", 0.6667, 0.1667, 0.1252], ["N", 0.8333, 0.5, 0.1252], ["N", 0.0, 0.8333, 0.1252], ["N", 1.0, 0.3333, 0.1252], ["Ga", 0.1667, 0.6667, 0.1672], ["Ga", 0.3333, 1.0, 0.1672], ["Ga", 0.1667, 0.1667, 0.1672], ["Ga", 0.3333, 0.5, 0.1672], ["Ga", 0.5, 0.8333, 0.1672], ["Ga", 0.5, 0.3333, 0.1672], ["Ga", 0.6667, 0.6667, 0.1672], ["Ga", 0.8333, 1.0, 0.1672], ["Ga", 0.6667, 0.1667, 0.1672], ["Ga", 0.8333, 0.5, 0.1672], ["Ga", 0.0, 0.8333, 0.1672], ["Ga", 1.0, 0.3333, 0.1672], ["N", 0.0, 0.5, 0.1809], ["N", 0.1667, 0.8333, 0.1809], ["N", 0.0, 0.0, 0.1809], ["N", 0.1667, 0.3333, 0.1809], ["N", 0.3333, 0.6667, 0.1809], ["N", 0.3333, 0.1667, 0.1809], ["N", 0.5, 0.5, 0.1809], ["N", 0.6667, 0.8333, 0.1809], ["N", 0.5, 0.0, 0.1809], ["N", 0.6667, 0.3333, 0.1809], ["N", 0.8333, 0.6667, 0.1809], ["N", 0.8333, 0.1667, 0.1809], ["Ga", 0.0, 0.5, 0.2229], ["Ga", 0.1667, 0.8333, 0.2229], ["Ga", 0.0, 0.0, 0.2229], ["Ga", 0.1667, 0.3333, 0.2229], ["Ga", 0.3333, 0.6667, 0.2229], ["Ga", 0.3333, 0.1667, 0.2229], ["Ga", 0.5, 0.5, 0.2229], ["Ga", 0.6667, 0.8333, 0.2229], ["Ga", 0.5, 0.0, 0.2229], ["Ga", 0.6667, 0.3333, 0.2229], ["Ga", 0.8333, 0.6667, 0.2229], ["Ga", 0.8333, 0.1667, 0.2229], ["N", 0.1667, 0.6667, 0.2366], ["N", 0.3333, 1.0, 0.2366], ["N", 0.1667, 0.1667, 0.2366], ["N", 0.3333, 0.5, 0.2366], ["N", 0.5, 0.8333, 0.2366], ["N", 0.5, 0.3333, 0.2366], ["N", 0.6667, 0.6667, 0.2366], ["N", 0.8333, 1.0, 0.2366], ["N", 0.6667, 0.1667, 0.2366], ["N", 0.8333, 0.5, 0.2366], ["N", 0.0, 0.8333, 0.2366], ["N", 1.0, 0.3333, 0.2366], ["H", 0.3333, 1.0, 0.2585], ["H", 0.1667, 0.1667, 0.2585], ["H", 0.3333, 0.5, 0.2585], ["H", 0.5, 0.8333, 0.2585], ["H", 0.6667, 0.6667, 0.2585], ["H", 0.6667, 0.1667, 0.2585], ["H", 0.8333, 0.5, 0.2585], ["H", 0.0, 0.8333, 0.2585], ["H", 1.0, 0.3333, 0.2585], ["O", 0.2081, 0.3926, 0.644], ["O", 0.9945, 0.2623, 0.6884], ["O", 0.3154, 0.7137, 0.8026], ["O", 0.9602, 0.4042, 0.7745], ["O", 0.8487, 0.9193, 0.8497], ["Si", 0.8838, 0.5499, 0.6587], ["O", 0.8205, 0.9966, 0.6816], ["O", 0.654, 0.8181, 0.6423], ["O", 0.3205, 0.6382, 0.9621], ["O", 0.8732, 0.1089, 0.9097], ["O", 0.9754, 0.6616, 0.6837], ["Pr", 0.8541, 0.5964, 0.7785], ["O", 0.8057, 0.6052, 0.6387], ["O", 0.289, 0.6662, 0.8656], ["Si", 0.2814, 0.7779, 0.773], ["O", 0.9058, 0.015, 0.7627], ["Si", 0.5102, 0.8247, 0.6544], ["Si", 0.7836, 0.8327, 0.8206], ["Si", 0.6199, 0.2323, 0.9394], ["O", 0.1668, 0.3698, 0.9576], ["Si", 0.3814, 0.1866, 0.671], ["O", 0.7502, 0.1342, 0.7813], ["O", 0.3909, 0.1695, 0.7983], ["O", 0.4529, 0.6235, 0.9163], ["O", 0.248, 0.7962, 0.6937], ["O", 0.0251, 0.4853, 0.8695], ["O", 0.8397, 0.3915, 0.828], ["O", 0.3791, 0.5146, 0.8176], ["Si", 0.4565, 0.263, 0.827], ["Si", 0.8036, 0.8685, 0.662], ["O", 0.7167, 0.1592, 0.681], ["O", 0.7962, 0.4257, 0.6817], ["Si", 0.1437, 0.9718, 0.8985], ["Si", 0.7333, 0.0979, 0.8942], ["O", 0.4681, 0.5008, 0.9614], ["O", 0.4909, 0.086, 0.9551], ["Si", 0.1804, 0.5198, 0.8812], ["O", 0.7099, 0.9004, 0.8007], ["O", 0.3227, 0.2864, 0.6806], ["Pr", 0.0957, 0.1572, 0.8501], ["O", 0.9243, 0.9147, 0.6389], ["O", 0.6815, 0.2935, 0.6363], ["O", 0.4817, 0.4853, 0.6427], ["Si", 0.8619, 0.0238, 0.9398], ["Si", 0.1619, 0.5115, 0.9488], ["O", 0.5934, 0.78, 0.9637], ["O", 0.652, 0.9184, 0.7444], ["O", 0.2933, 0.004, 0.9137], ["O", 0.1589, 0.8457, 0.6442], ["O", 0.1447, 0.9327, 0.8653], ["Si", 0.8643, 0.7555, 0.9295], ["Si", 0.176, 0.8779, 0.6784], ["Pr", 0.3269, 0.3415, 0.9147], ["Si", 0.6794, 0.2771, 0.6696], ["O", 0.5685, 0.3334, 0.9228], ["Si", 0.8011, 0.2784, 0.764], ["O", 0.3016, 0.1502, 0.96], ["O", 0.0932, 0.2397, 0.7422], ["O", 0.7763, 0.0713, 0.9615], ["Pr", 0.2492, 0.8287, 0.843], ["O", 0.1703, 0.0621, 0.7632], ["O", 0.7851, 0.752, 0.6858], ["Pr", 0.1802, 0.5761, 0.6765], ["O", 0.8532, 0.6991, 0.9611], ["O", 0.2373, 0.5048, 0.7708], ["Pr", 0.5219, 0.6889, 0.7325], ["O", 0.1199, 0.6606, 0.7626], ["O", 0.1696, 0.539, 0.9155], ["O", 0.7971, 0.8603, 0.9253], ["Pr", 0.4806, 0.9907, 0.7121], ["Si", 0.7252, 0.2992, 0.853], ["Si", 0.0041, 0.4981, 0.8355], ["O", 0.332, 0.2319, 0.8482], ["O", 0.0388, 0.5245, 0.9629], ["Si", 0.6506, 0.4588, 0.8979], ["O", 0.2316, 0.8732, 0.9634], ["Si", 0.1016, 0.5059, 0.7579], ["O", 0.8709, 0.7787, 0.8031], ["O", 0.526, 0.4717, 0.8842], ["O", 0.0576, 0.8965, 0.6969], ["Si", 0.0023, 0.2835, 0.7227], ["O", 0.3793, 0.1697, 0.6376], ["O", 0.7156, 0.3566, 0.764], ["O", 0.3681, 0.6936, 0.6408], ["O", 0.5219, 0.9667, 0.6418], ["O", 0.8831, 0.1745, 0.6379], ["O", 0.2007, 0.3848, 0.8779], ["O", 0.9948, 0.5174, 0.6415], ["O", 0.3052, 0.0352, 0.6856], ["Si", 0.5383, 0.5579, 0.8084], ["O", 0.7607, 0.6213, 0.9086], ["Si", 0.8538, 0.1485, 0.671], ["O", 0.5584, 0.4262, 0.8164], ["Si", 0.3126, 0.064, 0.7725], ["O", 0.019, 0.8387, 0.9157], ["O", 0.0439, 0.6501, 0.8239], ["Si", 0.0685, 0.1273, 0.7691], ["O", 0.5348, 0.2356, 0.6856], ["O", 0.8665, 0.6901, 0.7342], ["O", 0.3796, 0.7898, 0.7471], ["O", 0.5167, 0.8166, 0.6884], ["O", 0.0886, 0.4602, 0.7244], ["Pr", 0.627, 0.7441, 0.882], ["Si", 0.32, 0.0211, 0.9479], ["O", 0.0916, 0.1872, 0.8009], ["Si", 0.4703, 0.6425, 0.9499], ["O", 0.6354, 0.6846, 0.8313], ["Si", 0.7534, 0.992, 0.7716], ["O", 0.1162, 0.4568, 0.8214], ["O", 0.7348, 0.4102, 0.8772], ["O", 0.1422, 0.1167, 0.9001], ["O", 0.3559, 0.5284, 0.69], ["O", 0.4088, 0.0771, 0.7464], ["O", 0.2701, 0.9061, 0.7875], ["O", 0.9906, 0.0355, 0.9588], ["O", 0.6807, 0.1799, 0.9149], ["O", 0.7218, 0.327, 0.9642], ["Si", 0.3477, 0.427, 0.6637], ["O", 0.6167, 0.9409, 0.888], ["Si", 0.2635, 0.544, 0.8053], ["Si", 0.9156, 0.7492, 0.7031], ["O", 0.7752, 0.193, 0.8649], ["O", 0.5675, 0.2178, 0.8403], ["O", 0.8453, 0.2365, 0.733], ["O", 0.573, 0.6027, 0.7753]]}, "definitions": "The barrier for holes is the channel's valence edge less the insulator's, and that for electrons is the insulator's conduction edge less the channel's. By our own rule, the glass's valence edge passes over one filled level for every 20 anions, which in oxides usually puts it 0.2 to 0.7 eV under the highest, and with nitrogen can put it further. Its conduction edge passes over up to as many empty levels that are spread over fewer than ten atoms.", "run_times": ["r²SCAN and HSE06 on the channel's crystal in our DFT code (4 atoms): 11 s on 16 vCPUs (Intel Xeon).", "melt, quench and vibrations of the glass with PET-MAD, 6 runs (116 atoms): 1,604 to 2,336 s each on 4 vCPUs (AMD EPYC).", "r²SCAN relaxation of the glass in our DFT code, 6 runs (116 atoms): 221 to 1,203 s each on 16 vCPUs (Intel Xeon).", "levels of the glass in our DFT code, once with HSE06 and twice with dielectric-dependent PBE0, 6 runs (116 atoms): 194 to 666 s each on 16 vCPUs (AMD EPYC, Intel Xeon).", "melt and quench of the insulator on the channel with PET-MAD, 10 runs (293 atoms): 952 to 1,759 s each on 16 vCPUs (AMD EPYC, Intel Xeon).", "r²SCAN relaxation of the stack in our DFT code, 10 runs (383 atoms): 483 to 1,745 s each on 16 vCPUs (Intel Xeon)."]}